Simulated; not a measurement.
{"material": "amorphous SiO₂/largely crystalline HfO₂ with an oxide layer of 75% La and 25% Ac", "family": "dipole layers between amorphous silica and largely crystalline hafnia", "design": {"dopant": "Ac", "codopant": "La", "share": 75}, "added_cations_1e14_per_cm2": {"Ac": 1.81, "La": 5.44}, "method": "Learned potentials made this structure. NEP89 quenched the two films, and PET-MAD relaxed them, and then, with every mass set to 25 u, melted the middle of the stack at 5000 K, held it at 3200 K for 4.5 ps, cooled it to 1400 K in 9 ps and then to 100 K, and relaxed it. r²SCAN at 500 eV (PAW, Γ point, dipole correction) then relaxed it for up to 12 steps, towards 0.12 eV/Å. Atoms tagged 0 stayed where the potentials put them, and those tagged 2 moved as one body. The undoped stacks' and crystalline oxides' values were calculated beforehand in the DFT code, with the same PAW files. A threshold shift is the vacuum step of a blank, which is the same stack with a layer of HfO₂, less this stack's.", "check_against_measurements": "This method missed its check: for six elements, differences between mean shifts were 0.32 V off, where 0.25 was allowed and predicting no change gives 0.44. That supports a large change's direction, and not its size. The other quantities are unchecked. No measured shift was compared for Ac.", "limits": "There is no silicon channel, gate metal or fixed charge, and the layer was put at the interface by hand. The potentials have no explicit long-range electrostatics. PET-MAD's energies favour large dipoles more than r²SCAN's do, so it probably exaggerates differences between layers. The slab's free faces can set its gap. The melt's height is fixed by an assumed volume for each oxide, which the added thickness mostly repeats.", "note": "This is one small glass. Its step scatters from glass to glass by 0.6 to 1.2 V, depending on the layer, so only the mean of many is a prediction. A state's shares are as the DFT code divides it among the atoms, and another division would give other shares.", "zero_of_the_shifts": "The blank only adds HfO₂ to HfO₂, which should shift nothing, yet its vacuum step lies 0.26 ± 0.05 V from that of the stack with no layer, for an unknown cause. So the zero of these shifts is unsure by about that much, and those from the blank were mostly more negative than the measured ones.", "threshold_shift_of_all_cells_V": {"mean": -0.598, "standard_error": 0.068, "cells": 128, "mean_from_the_stack_with_no_layer": -0.333}, "r2SCAN": {"vacuum_step_hafnia_less_silica_eV": -1.407, "slab_gap_eV": 4.013, "highest_filled_state_shares": {"Si": 0.03, "O": 0.94, "Hf": 0.0, "La": 0.02, "Ac": 0.01}, "lowest_empty_state_shares": {"Si": 0.0, "O": 0.39, "Hf": 0.6, "La": 0.0, "Ac": 0.0}, "threshold_shift_V": -0.011, "largest_force_left_eV_per_angstrom": 0.031, "dopants": {"Ac": {"effective_coordination_number": 5.57, "oxygen_bond_angstrom": 2.53, "share_of_its_oxygens_on_Si": 0.58, "share_of_its_oxygens_on_Hf": 0.33}, "La": {"effective_coordination_number": 6.18, "oxygen_bond_angstrom": 2.467, "share_of_its_oxygens_on_Si": 0.55, "share_of_its_oxygens_on_Hf": 0.58}}, "Si_O_Si_bridges": 39, "oxygens_on_one_Si": 18, "O_O_bonds": 0}, "structure_from_the_learned_potentials": {"cell_angstrom": [10.5, 10.5, 30.0], "elements": "Si O O Si Si Si Si O O Si Si O Si O O O O O O Si O O Si O O O O Si O Si O Si O O O O O O Si O O O Si O Si O Si Si O Si O Si Si O O Si O O O O O O O Si O Si O O O O O O O O O Hf Hf Hf O O O Hf O Hf O Hf O Hf Hf Hf O O O Hf O O Hf Hf O O Hf Hf O O O Hf O O Hf O O Hf O O O O O Hf Hf O O Hf O O Hf O O Hf Hf O O O O O O O O O O O Hf O O O La La O La O Ac O Ac O O O O O O La La O O La O", "tags": "00011000001101010111011001100101111101110100111110001101111001001010101012121222221222212211211211212121112211121121212211221222211121121121112211111111111111111111", "positions_angstrom": [[0.76, 0.581, 6.095], [4.452, 4.374, 8.261], [8.65, 3.185, 6.984], [7.608, 2.037, 15.637], [9.679, 4.01, 10.791], [4.683, 7.5, 6.794], [5.706, 1.906, 6.187], [0.191, 9.733, 6.802], [2.17, 0.05, 5.442], [8.631, 1.666, 6.395], [6.044, 6.894, 10.685], [4.412, 7.129, 10.57], [9.533, 9.768, 7.944], [0.99, 4.191, 13.833], [4.379, 6.017, 6.181], [10.38, 5.256, 11.597], [1.183, 1.844, 7.02], [1.558, 0.482, 10.783], [8.174, 3.731, 11.421], [1.283, 1.748, 11.778], [5.341, 3.475, 5.923], [6.226, 2.63, 16.178], [6.719, 4.077, 12.128], [3.704, 10.429, 7.697], [3.813, 7.754, 8.15], [4.589, 9.857, 12.106], [8.174, 8.391, 14.98], [9.352, 4.511, 7.588], [2.787, 3.875, 6.284], [0.286, 5.528, 13.161], [4.206, 8.718, 5.804], [8.711, 4.363, 17.241], [10.28, 9.719, 9.383], [6.239, 5.548, 11.536], [6.697, 4.375, 13.706], [7.195, 0.158, 11.751], [7.197, 1.58, 5.644], [5.57, 10.069, 9.617], [3.148, 4.481, 9.265], [6.538, 8.225, 11.458], [8.646, 0.603, 7.637], [3.665, 4.162, 10.735], [1.56, 3.396, 7.231], [2.054, 3.38, 8.777], [3.165, 7.363, 9.544], [7.587, 5.368, 16.662], [1.434, 10.08, 16.091], [4.107, 2.651, 11.163], [2.142, 8.471, 10.144], [7.62, 7.162, 7.943], [9.89, 1.242, 5.402], [4.726, 0.668, 8.727], [5.952, 9.808, 11.24], [2.829, 2.267, 12.132], [8.622, 8.436, 7.94], [0.898, 9.514, 10.537], [6.969, 6.756, 9.368], [4.111, 1.656, 9.887], [2.762, 9.788, 15.201], [9.582, 4.357, 9.184], [0.354, 4.46, 6.952], [0.31, 9.014, 11.936], [4.675, 0.869, 5.468], [4.265, 4.461, 6.636], [0.599, 1.267, 13.158], [3.661, 10.243, 6.072], [2.43, 5.937, 9.309], [8.454, 5.859, 7.359], [5.0, 5.633, 16.51], [5.608, 1.663, 7.804], [5.573, 2.914, 11.818], [6.298, 7.531, 7.056], [2.646, 4.85, 19.752], [6.562, 1.53, 24.596], [7.654, 8.556, 20.831], [5.124, 1.529, 23.07], [6.093, 5.279, 18.131], [10.379, 5.024, 23.066], [6.236, 10.278, 22.783], [9.007, 5.023, 24.534], [3.71, 6.784, 22.591], [10.374, 1.528, 23.067], [4.276, 7.23, 14.499], [5.122, 8.53, 23.076], [3.708, 10.282, 22.588], [7.709, 10.277, 24.168], [8.968, 3.269, 22.583], [3.621, 6.606, 20.474], [7.712, 6.776, 24.168], [7.713, 3.274, 24.166], [2.834, 1.863, 19.6], [9.701, 4.99, 21.018], [3.751, 8.534, 24.548], [1.36, 4.922, 18.072], [7.352, 6.539, 19.313], [8.962, 6.779, 22.584], [3.709, 10.411, 20.399], [8.732, 10.309, 20.422], [1.31, 8.529, 24.595], [9.491, 8.155, 17.601], [2.459, 6.779, 24.173], [9.174, 3.156, 20.364], [6.245, 3.277, 22.775], [10.306, 1.495, 20.894], [7.809, 1.646, 20.184], [3.981, 3.35, 20.404], [0.996, 3.276, 22.775], [6.568, 5.025, 24.596], [0.995, 1.297, 18.988], [4.759, 9.963, 18.769], [1.343, 0.979, 16.945], [2.461, 3.276, 24.169], [2.478, 7.659, 19.323], [10.029, 10.376, 18.855], [0.988, 6.778, 22.782], [1.84, 10.09, 19.861], [0.986, 10.28, 22.782], [9.004, 6.809, 20.45], [2.457, 10.28, 24.172], [9.003, 8.528, 24.539], [4.737, 8.514, 20.92], [6.242, 8.365, 19.404], [3.752, 1.529, 24.544], [3.717, 3.275, 22.587], [8.004, 9.171, 16.828], [6.237, 6.779, 22.785], [1.316, 5.026, 24.595], [10.373, 8.529, 23.068], [5.128, 5.026, 23.071], [8.802, 2.932, 16.458], [4.877, 6.777, 18.902], [10.165, 8.549, 20.861], [8.959, 10.279, 22.581], [6.33, 8.175, 17.202], [4.939, 1.518, 20.916], [6.563, 8.528, 24.598], [0.206, 3.203, 18.942], [8.084, 4.007, 18.715], [1.31, 1.532, 24.597], [0.106, 6.518, 19.187], [0.665, 8.495, 18.993], [0.059, 9.867, 15.263], [3.756, 5.027, 24.54], [9.002, 1.523, 24.541], [10.478, 7.253, 15.657], [3.847, 7.95, 16.906], [1.558, 8.877, 17.181], [6.22, 1.471, 18.346], [2.024, 3.686, 16.661], [8.992, 10.168, 13.14], [5.222, 3.592, 18.834], [3.226, 4.952, 14.931], [7.64, 0.588, 16.424], [1.472, 6.634, 13.538], [10.124, 5.054, 16.944], [0.2, 2.749, 11.043], [2.085, 6.285, 16.681], [9.462, 5.98, 13.995], [6.728, 6.41, 14.687], [2.999, 8.673, 13.1], [8.411, 1.802, 14.27], [4.935, 5.068, 21.019], [0.323, 2.481, 15.17], [7.432, 9.929, 18.796]]}, "structure_after_r2SCAN": {"cell_angstrom": [10.5, 10.5, 30.0], "elements": "Si O O Si Si Si Si O O Si Si O Si O O O O O O Si O O Si O O O O Si O Si O Si O O O O O O Si O O O Si O Si O Si Si O Si O Si Si O O Si O O O O O O O Si O Si O O O O O O O O O Hf Hf Hf O O O Hf O Hf O Hf O Hf Hf Hf O O O Hf O O Hf Hf O O Hf Hf O O O Hf O O Hf O O Hf O O O O O Hf Hf O O Hf O O Hf O O Hf Hf O O O O O O O O O O O Hf O O O La La O La O Ac O Ac O O O O O O La La O O La O", "tags": "00011000001101010111011001100101111101110100111110001101111001001010101012121222221222212211211211212121112211121121212211221222211121121121112211111111111111111111", "positions_angstrom": [[0.76, 0.581, 6.095], [4.452, 4.374, 8.261], [8.65, 3.185, 6.984], [7.502, 1.965, 15.362], [9.708, 3.98, 10.754], [4.683, 7.5, 6.794], [5.706, 1.906, 6.187], [0.191, 9.733, 6.802], [2.17, 0.05, 5.442], [8.631, 1.666, 6.395], [6.07, 6.885, 10.694], [4.432, 7.081, 10.564], [9.533, 9.768, 7.944], [0.984, 4.106, 13.64], [4.379, 6.017, 6.181], [10.416, 5.262, 11.468], [1.183, 1.844, 7.02], [1.606, 0.486, 10.719], [8.208, 3.708, 11.377], [1.309, 1.729, 11.741], [5.341, 3.475, 5.923], [6.094, 2.49, 15.905], [6.772, 4.034, 12.103], [3.704, 10.429, 7.697], [3.813, 7.754, 8.15], [4.581, 9.872, 12.026], [8.154, 8.282, 14.781], [9.352, 4.511, 7.588], [2.787, 3.875, 6.284], [0.296, 5.47, 13.035], [4.206, 8.718, 5.804], [8.629, 4.285, 16.999], [10.295, 9.723, 9.368], [6.306, 5.567, 11.591], [6.745, 4.275, 13.678], [7.174, 0.206, 11.606], [7.197, 1.58, 5.644], [5.556, 10.026, 9.552], [3.148, 4.475, 9.266], [6.542, 8.234, 11.443], [8.646, 0.603, 7.637], [3.677, 4.155, 10.73], [1.56, 3.396, 7.231], [2.054, 3.38, 8.777], [3.188, 7.342, 9.538], [7.538, 5.321, 16.436], [1.371, 10.003, 15.873], [4.127, 2.639, 11.146], [2.193, 8.481, 10.105], [7.62, 7.162, 7.943], [9.89, 1.242, 5.402], [4.726, 0.668, 8.727], [5.942, 9.816, 11.174], [2.852, 2.256, 12.111], [8.622, 8.436, 7.94], [0.945, 9.52, 10.49], [6.977, 6.737, 9.366], [4.112, 1.652, 9.871], [2.697, 9.726, 14.988], [9.582, 4.357, 9.184], [0.354, 4.46, 6.952], [0.398, 8.987, 11.885], [4.675, 0.869, 5.468], [4.265, 4.461, 6.636], [0.614, 1.215, 13.095], [3.661, 10.243, 6.072], [2.432, 5.93, 9.312], [8.454, 5.859, 7.359], [4.954, 5.558, 16.277], [5.608, 1.663, 7.804], [5.606, 2.909, 11.754], [6.298, 7.531, 7.056], [2.59, 4.745, 19.51], [6.479, 1.423, 24.31], [7.601, 8.467, 20.545], [5.041, 1.422, 22.785], [6.03, 5.191, 17.884], [10.296, 4.917, 22.78], [6.153, 10.17, 22.498], [8.924, 4.916, 24.249], [3.627, 6.677, 22.305], [10.291, 1.421, 22.782], [4.259, 7.201, 14.298], [5.038, 8.423, 22.79], [3.625, 10.175, 22.302], [7.626, 10.17, 23.883], [8.885, 3.161, 22.297], [3.564, 6.493, 20.199], [7.629, 6.669, 23.883], [7.63, 3.166, 23.881], [2.797, 1.747, 19.296], [9.624, 4.896, 20.746], [3.668, 8.427, 24.262], [1.309, 4.827, 17.832], [7.271, 6.449, 19.067], [8.879, 6.671, 22.298], [3.633, 10.296, 20.112], [8.661, 10.236, 20.13], [1.227, 8.422, 24.31], [9.408, 8.044, 17.441], [2.376, 6.671, 23.887], [9.098, 3.063, 20.082], [6.162, 3.17, 22.489], [10.224, 1.391, 20.624], [7.735, 1.56, 19.888], [3.927, 3.239, 20.112], [0.913, 3.169, 22.49], [6.485, 4.917, 24.31], [0.934, 1.212, 18.736], [4.665, 9.84, 18.478], [1.275, 0.912, 16.702], [2.378, 3.169, 23.884], [2.427, 7.615, 19.142], [9.963, 10.291, 18.57], [0.905, 6.671, 22.497], [1.742, 10.024, 19.646], [0.903, 10.172, 22.496], [8.948, 6.71, 20.148], [2.374, 10.172, 23.886], [8.92, 8.421, 24.253], [4.7, 8.418, 20.655], [6.183, 8.271, 19.131], [3.669, 1.422, 24.259], [3.634, 3.168, 22.301], [7.977, 9.1, 16.601], [6.154, 6.672, 22.499], [1.232, 4.919, 24.31], [10.29, 8.422, 22.782], [5.045, 4.919, 22.786], [8.649, 2.828, 16.271], [4.807, 6.685, 18.635], [10.095, 8.449, 20.592], [8.876, 10.172, 22.296], [6.301, 8.086, 16.933], [4.866, 1.399, 20.636], [6.48, 8.42, 24.313], [0.147, 3.106, 18.704], [8.025, 3.961, 18.487], [1.227, 1.425, 24.311], [0.088, 6.403, 18.93], [0.619, 8.408, 18.762], [-0.029, 9.737, 15.112], [3.673, 4.92, 24.255], [8.919, 1.416, 24.256], [10.437, 7.158, 15.485], [3.81, 7.876, 16.634], [1.519, 8.811, 16.971], [6.101, 1.353, 18.03], [1.998, 3.575, 16.459], [8.964, 10.108, 13.003], [5.165, 3.484, 18.56], [3.22, 4.814, 14.728], [7.558, 0.483, 16.1], [1.458, 6.571, 13.429], [10.079, 4.884, 16.682], [0.233, 2.725, 10.991], [2.038, 6.198, 16.501], [9.455, 5.868, 13.855], [6.656, 6.419, 14.46], [2.964, 8.613, 12.925], [8.364, 1.794, 14.027], [4.889, 4.952, 20.742], [0.218, 2.49, 15.033], [7.353, 9.86, 18.529]]}, "run_times": ["melt and quench of 2 cells with the learned potential PET-MAD, 64 runs (164 atoms): 1,995 to 6,386 s each on 4 vCPUs (AMD EPYC, Intel Xeon).", "r²SCAN relaxation, 128 runs (164 atoms): 280 to 3,078 s each on 16 vCPUs (AMD EPYC, Intel Xeon).", "HSE06 single point, 4 runs (164 atoms): 790 to 1,304 s each on 16 vCPUs (AMD EPYC, Intel Xeon)."]}